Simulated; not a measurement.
{"subject": "Diffusion of one Hf adatom on monolayer MoS₂", "series": ["Adatoms on monolayer MoS₂, in which the adatom changes", "Hf adatoms on free-standing monolayers, in which the monolayer changes"], "substrate": "The cell has Mo₁₆S₃₂ and one adatom, in 12.69 × 12.69 Å at 60°, and is 18.6 Å high. The sheet is free-standing, with no atom held, and its unstrained r²SCAN+rVV10 lattice constant is 3.172 Å. The clean slab was relaxed in each semilocal method, also from one random shake, which found nothing lower by over 0.02 eV.", "method": {"r²SCAN+rVV10": "Plane-wave PAW in the DFT code, with a cutoff of 450 eV (the middle of a smooth one), 2 × 2 k-points centred on Γ, Gaussian smearing of 0.01 eV extrapolated to zero, and a dipole correction. Spin is collinear, with a free moment. Each site and saddle is converged to 0.03 eV/Å on DFT's own forces, and each saddle's DFT curvature along its path is negative or nearly zero, unless a doubt says otherwise. Forces had an SCF tolerance of 1e-6 eV an atom, which is looser than the default. Each energy had the default, and the program's search for lower electronic states.", "rev-vdW-DF2": "Converged in the same way at its own lattice constant (-0.1%), with a cutoff of 420 eV. Its points began at r²SCAN+rVV10's, and it had no search of its own for other sites or paths.", "PBEsol": "Converged in the same way at its own lattice constant (-1.0%), with a cutoff of 420 eV. r²SCAN+rVV10's points didn't give its barriers, so it had a search of its own, from those paths.", "HSE06+D3(BJ)": "Single points on r²SCAN+rVV10's structures, at 420 eV, with the search for lower electronic states. D3 has its published weights, under which its coefficients can jump along a path, so the barriers are HSE06's without it. Only each route's highest saddle was repeated.", "search": "The learned potential PET-MAD-S v1.6.0, corrected to this case's 65 r²SCAN+rVV10 points, proposed the structures. From 6 unlike places it found 2 sites and traced 2 paths between sites. Exchange with the surface's atoms isn't covered. Every energy here is DFT's, but which sites a saddle joins, and the stability of each point in other directions, rest on that corrected potential.", "left_out": "The energies have no zero-point or thermal part, and no spin–orbit coupling. The cell is neutral, and the surface has no defects but those named."}, "known_errors": ["Against 87 measured barriers on flat faces, mostly of metals, r²SCAN+rVV10's median error is 26% (0.08 eV), more often too high than too low, which misses our mark of 20%. Between cases that share an adatom or a substrate and differ by over 0.1 eV, it has the right order in 169 of 186 pairs, with a mean error of 47% of the mean difference. The measurements have errors too, and those of different laboratories sometimes differ severalfold. Only 9 of them aren't on metals (Ge(001), Si(001), TiO2(110), graphene), and there the median error is 31% (0.09 eV), or 26% in PBEsol.", "Against 26 measured adsorption energies of metal atoms, nearly all on metals, r²SCAN+rVV10's median error is 26% (0.53 eV; always guessing the measured median gives 15%), and it binds too strongly in 21. That misses our mark of 10%.", "A harder search from other starts, begun on another potential, was made for 10 random cases of this sort. It changed 1 of 8 barriers by over 0.03 eV (+0.03 eV), and 1 more had a value in only one of the searches. Rearranged structures are only met by chance, and it met one over 0.1 eV below the usual search's lowest in none of those cases. In one its lowest site was 0.4 eV (15%) higher.", "In 5 random cases on sheets, a wider cell changed barriers by a mean of 0.01 eV (2% of their mean size) and at most 0.02 eV, and adsorption energies by a mean of 0.03 eV (1% of their mean size) and at most 0.08 eV. In 1 case the larger cell gave no barrier."], "meanings": "An adsorption energy is from the clean slab and the free atom, and is negative where the atom binds. A barrier for hopping is the highest saddle on the lowest route that was found from the adatom's lowest site to a copy of it, less that site's energy. A structure counts as rearranged, and not as a site, if an atom of the slab has left its place, or if the adatom lies over 2 Å below where it would touch the slab from above (by covalent radii).", "doubts": ["Some of these results are doubtful; see the notes after them."], "energies_eV": {"barrier for hopping, in the easiest direction": {"PBEsol": 0.609}, "barrier for hopping, in any other direction": {"PBEsol": 0.609}, "adsorption energy": {"r²SCAN+rVV10": -2.996, "rev-vdW-DF2": -2.901, "PBEsol": -3.357, "HSE06+D3(BJ)": -2.972}, "adsorption energy in the rearranged structure": {"r²SCAN+rVV10": -4.608}}, "not_found": ["r²SCAN+rVV10 has no barrier for hopping in the easiest direction, as the paths that were tried lead down into a rearranged structure."], "agreement_between_methods": ["The adsorption energy spans 0.456 eV among these 4 methods, or 15% of their mean size.", "They agree on the sign of each energy that more than one of them gives."], "rates_per_second": {"about": "At 25, 100, 250 and 400 °C, for crossing one copy of that saddle from the site that its barrier counts from, by transition-state theory with no tunnelling or recrossing. The prefactors haven't been checked against measurements, and an error of 0.1 eV in a barrier changes a rate 49-fold at 25 °C and 5.6-fold at 400 °C.", "hopping, in the easiest direction": {"prefactor": "6.2e12, 7.8e12, 1.1e13, 1.4e13 (assumed to be kT/h, so these rates may be tenfold off or more)", "PBEsol": "3.2e2, 4.6e4, 1.5e7, 3.9e8"}, "hopping, in any other direction": {"prefactor": "6.2e12, 7.8e12, 1.1e13, 1.4e13 (assumed to be kT/h, so these rates may be tenfold off or more)", "PBEsol": "3.2e2, 4.6e4, 1.5e7, 3.9e8"}}, "sites_and_saddles_in_r²SCAN+rVV10": {"lowest site": {"place": "a hexagon's centre", "nearest_neighbours_A": "3 S at 2.27", "height_over_the_clean_slab's_outermost_atom_A": 1.19, "most_displaced_atom_of_the_slab": "S, by 0.30 Å", "adatom's_Bader_charge_e": 1.68, "adatom's_Hirshfeld_moment_muB": 0.0, "highest_filled_and_lowest_empty_level_at_the_sampled_k_points_from_the_vacuum_eV": {"r²SCAN+rVV10": [-4.18, -3.6], "HSE06+D3(BJ)": [-4.31, -3.37]}, "atoms_around_the_adatom_A": "Hf 0.00 0.00 0.00; S 1.77 -1.02 -0.98; S -1.77 -1.02 -0.99; S 0.00 2.04 -1.00; Mo 0.00 -1.78 -2.72; Mo 1.54 0.90 -2.72; Mo -1.54 0.90 -2.72; S 0.00 -3.67 -1.22; S 3.18 1.84 -1.22; S -3.18 1.84 -1.22"}, "other site 1": {"energy_over_the_lowest_site_eV": 0.208, "place": "the site above Mo", "nearest_neighbours_A": "1 S at 2.41, 1 S at 2.42, 1 S at 2.48, 1 Mo at 3.18", "height_over_the_clean_slab's_outermost_atom_A": 1.62, "most_displaced_atom_of_the_slab": "S, by 0.12 Å", "adatom's_Bader_charge_e": 1.21, "adatom's_Hirshfeld_moment_muB": 1.82, "cell's_moment_muB": 4.0, "highest_filled_and_lowest_empty_level_at_the_sampled_k_points_from_the_vacuum_eV": {"r²SCAN+rVV10": [-4.21, -3.89]}, "atoms_around_the_adatom_A": "Hf 0.00 0.00 0.00; S 1.57 1.01 -1.53; S -0.10 -1.86 -1.54; S -1.65 0.95 -1.59; Mo -0.04 0.02 -3.18; S 3.10 -1.80 -1.61; S -0.07 3.72 -1.62; S -3.26 -1.81 -1.62"}, "rearranged structure": {"energy_over_the_lowest_site_eV": -1.612, "nearest_neighbours_A": "1 S at 2.22, 2 S at 2.65, 1 Mo at 2.87, 1 Mo at 2.88", "height_over_the_clean_slab's_outermost_atom_A": 0.62, "most_displaced_atom_of_the_slab": "S, by 2.64 Å, with its neighbours 1 Hf at 2.22 Å", "adatom's_Bader_charge_e": 1.81, "adatom's_Hirshfeld_moment_muB": 0.25, "cell's_moment_muB": 2.0, "highest_filled_and_lowest_empty_level_at_the_sampled_k_points_from_the_vacuum_eV": {"r²SCAN+rVV10": [-5.98, -5.57]}, "atoms_around_the_adatom_A": "Hf 0.00 0.00 0.00; S -0.03 0.96 2.00; S 1.54 -2.05 -0.67; S -1.54 -2.05 -0.66; Mo 1.59 -0.29 -2.37; Mo -1.60 -0.29 -2.37; S 3.06 0.64 -0.70; S -3.07 0.64 -0.70; Mo 0.00 2.41 -2.27; S 1.54 3.30 -0.67; S -1.55 3.30 -0.67; Mo 0.00 -3.03 -2.25; S 0.00 0.63 -3.88"}}, "in_the_other_searches": {"PBEsol": {"lowest site": {"place": "a hexagon's centre", "nearest_neighbours_A": "2 S at 2.26, 1 S at 2.27", "size_of_the_adatom's_moment_muB": 0.0}, "saddle of the easiest hop": {"nearest_neighbours_A": "1 S at 2.24, 1 S at 2.34, 1 S at 2.63, 1 S at 3.01, 1 Mo at 3.02", "size_of_the_adatom's_moment_muB": 0.78}}}, "clean_surface": {"band_edges_on_a_Γ_centred_3x3_mesh_from_the_vacuum_eV": {"r²SCAN+rVV10": [-6.16, -4.39], "HSE06+D3(BJ)": [-6.38, -4.23]}, "the_same_at_the_k_points_of_the_adatom's_runs,_which_can_miss_the_edges": {"r²SCAN+rVV10": [-6.16, -4.21], "HSE06+D3(BJ)": [-6.42, -4.01]}}, "free_atom": {"moment_muB": {"r²SCAN+rVV10": 2.0, "rev-vdW-DF2": 2.0, "PBEsol": 2.0, "HSE06+D3(BJ)": 2.0}}, "notes_on_the_results": {"doubts": ["The search met a structure in which the atom has gone beneath the surface, or displaced or reacted with its atoms, and which is 1.61 eV lower in r²SCAN+rVV10 and 1.44 eV lower in PBEsol. So any barriers are those of a metastable adatom, and the barrier to that structure, which wasn't calculated, may be lower.", "In PBEsol the spin differs between a site and its saddle. The barrier assumes that it changes freely, and a crossing of the two states elsewhere on the path could lie higher."]}, "run_times": ["r²SCAN+rVV10 scan of a sheet's lattice constant in the DFT code (3 atoms): 13 s on 8 vCPUs (AMD EPYC).", "r²SCAN+rVV10 relaxation of a clean slab (48 atoms): 111 s on 16 vCPUs (AMD EPYC).", "search for sites and paths on the learned potential PET-MAD-S v1.6.0 (49 atoms): 94 s on 8 vCPUs (Intel Xeon).", "r²SCAN+rVV10 single points that steer the search in the DFT code, 3 runs (49 atoms): 209 to 363 s each on 16 vCPUs (AMD EPYC, AMD EPYC 9755, Intel Xeon 6975P-C).", "search for sites and paths on the learned potential PET-MAD-S v1.6.0, corrected to the DFT points so far, 13 runs (49 atoms): 79 to 656 s each on 8 vCPUs (AMD EPYC, Intel Xeon).", "r²SCAN+rVV10 points that settle a minimum, and its search for lower states, in the DFT code, 3 runs (49 atoms): 496 to 1,036 s each on 16 vCPUs (AMD EPYC, AMD EPYC 9755, Intel Xeon 6975P-C).", "r²SCAN+rVV10 points that settle a saddle, and its search for lower states, in the DFT code, 3 runs (49 atoms): 475 to 1,991 s each on 16 vCPUs (AMD EPYC, Intel Xeon).", "r²SCAN+rVV10 single point of a clean slab, with the search for lower states, in the DFT code (48 atoms): 105 s on 16 vCPUs (AMD EPYC).", "r²SCAN+rVV10 states of a free atom in the DFT code (1 atoms): 61 s on 8 vCPUs (AMD EPYC).", "r²SCAN+rVV10 single point of a clean slab, for its band edges, in the DFT code (48 atoms): 6 s on one H200.", "r²SCAN+rVV10 single points for the adatom's vibrations in the DFT code, 2 runs (49 atoms): 136 to 521 s each on 16 vCPUs (AMD EPYC 9755, Intel Xeon).", "rev-vdW-DF2 scan of a sheet's lattice constant in the DFT code (3 atoms): 16 s on 8 vCPUs (AMD EPYC).", "rev-vdW-DF2 relaxation of a clean slab, 2 runs (48 atoms): 12 to 43 s each on 16 vCPUs (AMD EPYC).", "rev-vdW-DF2 single point of a clean slab, with the search for lower states, in the DFT code (48 atoms): 37 s on 16 vCPUs (AMD EPYC).", "rev-vdW-DF2 states of a free atom in the DFT code (1 atoms): 70 s on 8 vCPUs (Intel Xeon).", "rev-vdW-DF2 points that settle a saddle, and its search for lower states, in the DFT code (49 atoms): 267 s on 16 vCPUs (AMD EPYC).", "rev-vdW-DF2 points that settle a minimum, and its search for lower states, in the DFT code, 2 runs (49 atoms): 291 to 538 s each on 16 vCPUs (AMD EPYC 9755, Intel Xeon).", "PBEsol scan of a sheet's lattice constant in the DFT code (3 atoms): 12 s on 8 vCPUs (AMD EPYC).", "PBEsol relaxation of a clean slab, 2 runs (48 atoms): 7 to 41 s each on 16 vCPUs (AMD EPYC).", "PBEsol single point of a clean slab, with the search for lower states, in the DFT code (48 atoms): 29 s on 16 vCPUs (AMD EPYC).", "PBEsol states of a free atom in the DFT code (1 atoms): 22 s on 8 vCPUs (AMD EPYC).", "PBEsol points that settle a saddle, and its search for lower states, in the DFT code, 2 runs (49 atoms): 960 to 1,196 s each on 16 vCPUs (Intel Xeon).", "PBEsol points that settle a minimum, and its search for lower states, in the DFT code, 4 runs (49 atoms): 203 to 432 s each on 16 vCPUs (AMD EPYC, AMD EPYC 9755, Intel Xeon, Intel Xeon 6975P-C).", "PBEsol single points that steer the search in the DFT code, 3 runs (49 atoms): 107 to 130 s each on 16 vCPUs (AMD EPYC, AMD EPYC 9755, Intel Xeon).", "HSE06+D3(BJ) single point of a clean slab, with the search for lower states, in the DFT code (48 atoms): 26 s on one H100.", "HSE06+D3(BJ) states of a free atom in the DFT code (1 atoms): 47 s on 8 vCPUs (AMD EPYC 9755).", "HSE06+D3(BJ) single point of a clean slab, for its band edges, in the DFT code (48 atoms): 9 s on one H100.", "HSE06+D3(BJ) single points, with the search for lower states, in the DFT code (49 atoms): 1,696 s on 32 vCPUs (AMD EPYC).", "r²SCAN+rVV10 points that settle a minimum, and its search for lower states, in the DFT code (49 atoms): 37 s on one H100.", "r²SCAN+rVV10 points that settle a saddle, and its search for lower states, in the DFT code (49 atoms): 81 s on one H100.", "HSE06+D3(BJ) single points, with the search for lower states, in the DFT code (49 atoms): 46 s on one H100."]}